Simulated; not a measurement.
{"formula": "LaIrCuGa2", "space_group": "P4/nmm", "property": "plasma frequency and Fermi velocity", "method": {"name": "r²SCAN", "program": "The DFT code and BoltzTraP2 26.3.1", "known_error": "In our tests on 28 metals, its plasma frequencies missed the measured ones by 13% in the median and were mostly too high, most of all in the magnets Fe and FeSn, at 1.7 and 2.6 times the measured."}, "notes": ["BoltzTraP2 interpolated the bands from 276 irreducible k-points. The sums over the Fermi surface are at 300 K, without spin–orbit coupling. The plasma frequency is Drude's, unscreened. All electrons are taken to have one mean free path λ, which isn't calculated. Correlations that make electrons heavier are left out."], "values": {"plasma_frequency_eV": 4.36, "rms_fermi_velocity_1e5_m_per_s": 5.28, "resistivity_times_mean_free_path_1e-16_ohm_m2": 14.9, "lowest_plasma_frequency_eV": 4.0, "highest_plasma_frequency_eV": 4.53, "resistivity_times_mean_free_path_along_best_axis_1e-16_ohm_m2": 13.9, "resistivity_times_mean_free_path_along_worst_axis_1e-16_ohm_m2": 17.6}, "structure": {"origin_choice": 2, "cell": {"a": 4.288, "c": 10.083}, "sites": [["La", "2c", 0.25, 0.25, 0.2438], ["Ir", "2a", 0.75, 0.25, 0], ["Cu", "2c", 0.25, 0.25, 0.6269], ["Ga", "2b", 0.75, 0.25, 0.5], ["Ga", "2c", 0.25, 0.25, 0.8736]], "relaxed_in": "r²SCAN", "starting_structure": "a calculated one from the Open Quantum Materials Database"}, "ground_state": {"method": "r²SCAN", "program": "dft", "energy_above_hull_meV_per_atom": 13, "magnetic_order": "none"}, "notes_on_the_results": {"notes": ["The plasma frequency is 4.53 eV in the ab plane and 4.00 along c, with a root mean square of 4.36. On their own k-mesh, these sums have 0.48 states per eV and atom at the Fermi level.", "The resistivity times λ is 13.9 × 10⁻¹⁶ Ω m² in the ab plane and 17.6 along c, with a harmonic mean of 14.9."]}, "run_times": {"this_property": ["r²SCAN single point with band energies (10 atoms, 256 k-points, bands at 50 k-points): 23 s on 4 vCPUs (AMD EPYC).", "r²SCAN single point with band energies, 4 runs (10 atoms, 256 k-points): from 11 s (bands at 126 k-points) to 25 s (bands at 320 k-points) on 16 vCPUs (AMD EPYC), summing to 72 s.", "BoltzTraP2, band interpolation and Boltzmann transport, 3 runs (10 atoms): from 4 s (6 bands, 50 irreducible k-points) to 6 s (7 bands, 276 irreducible k-points) on 4 vCPUs (Intel Xeon), summing to 14 s.", "Together these used 22 vCPU-minutes."]}}